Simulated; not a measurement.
{"material": "amorphous Zn₇₄In₁₆W₁₀ oxide", "family": "amorphous oxide semiconductors", "design": {"base": "Zn", "second": "In", "second_percent": 16, "third": "W", "third_percent": 10, "fourth": null, "fourth_percent": 0}, "nominal_atomic_percent": {"In": 7.02, "O": 56.14, "W": 4.39, "Zn": 32.46}, "method": "One cell of this glass, which learned potentials quenched from the melt and DFT then relaxed. One cell's values scatter about the glass's. Springs kept the hot anions from pairing. So fast a quench leaves more disorder than a real glass has, and the composition may really crystallise or unmix. VASP then calculated the cells in r²SCAN+rVV10 at one k-point, without spin. A cell counts as relaxed if no force is over 0.15 eV/Å. A learned potential proposes how the ions follow a strain or a field, and directions in which it slides are pinned. That can leave one cell's modulus a fifth too high. The moduli are Voigt's averages, an upper bound. Neighbours are counted within 1.32 times the cation's usual distance to its three nearest anions, and their means are over the cations. The mean bond length averages each kind of bond's median. The formation energy is from the elements' crystals and molecules, whose runs had their own cutoff and k-meshes, with no correction. The electrons' responses are plain r²SCAN's. ε∞ is from our DFT code, by perturbation theory on a 3×3×3 mesh, with the cells as VASP had relaxed them. The ions' part of κ is VASP's, with Born charges from a finite field at one k-point. The spectrum is VASP's, of independent electrons on a 3×3×3 mesh, with the empty bands raised by HSE06's shift. Tauc's line is fitted where α is 30,000 to 200,000 per cm, and no gap is given where it ends well below the cells' lowest transitions. The index is at 633 nm, from our DFT code's ε∞, with that spectrum's dispersion.", "check_against_measurements": {"summary": "Against measurements on dense films and bulk glasses of oxides and oxynitrides, this method's mean error, and its root-mean-square error in a change, were: density 1% low and 5% (45 cases); Young's modulus 18% low and 21% (29 cases); index 1% high and 3% (34 cases); dielectric constant κ 3% low and 37% (76 cases); Tauc gap 13% low and 23% (31 cases, and 1 with no value). Over amorphous materials of all sorts, they were 1% high and 2% for 50 bond lengths, and 1% high and 13% for 53 coordination numbers. No formation energy or thermal conductivity was compared. Those cases had ε∞ from VASP's finite field at one k-point, so the index and κ with our DFT code's ε∞ haven't been compared with measurements.", "properties": {"density": {"bar": "met", "least_change_taken_as_resolved": "12%"}, "Young's modulus": {"bar": "missed, with an error in a change of 21% (23% among films), against a bar of 11% and 64% for predicting no change", "least_change_taken_as_resolved": "26%"}, "refractive index": {"bar": "missed, with an error in a change of 4.1% among films, against a bar of 3.5% and 19% for predicting no change", "least_change_taken_as_resolved": "7%"}, "dielectric constant κ": {"bar": "missed, with an error in a change of 37% (45% among films), against a bar of 15% and 90% for predicting no change", "least_change_taken_as_resolved": "57%"}, "mean bond length": {"bar": "missed, with an error in a change of 2.7% among films, against a bar of 2% and 22% for predicting no change", "least_change_taken_as_resolved": "4%"}, "mean coordination number": {"bar": "missed, with an error in a change of 13% (15% among films), against a bar of 10% and 69% for predicting no change", "least_change_taken_as_resolved": "17%"}}}, "atoms_in_the_cell": {"In": 8, "O": 57, "W": 4, "Zn": 33}, "density_g_per_cm3": 6.246, "youngs_modulus_gpa": 90.622, "mean_coordination": 4.489, "mean_bond_length_angstrom": 2.008, "formation_energy_ev_per_atom": -1.712, "static_dielectric_constant": 15.465, "refractive_index": 2.165, "bulk_modulus_gpa": 93.944, "shear_modulus_gpa": 33.834, "electronic_dielectric_constant": 4.416, "hse06_gap_between_levels_at_gamma_ev": 2.636, "failures": [], "structure_from_the_learned_potential": {"cubic_cell_side_angstrom": 10.845, "positions_angstrom": {"In": [[2.629, 7.538, 6.972], [8.456, 0.674, 9.628], [6.849, 3.89, 10.513], [3.816, 9.039, 1.436], [3.467, 0.035, 5.699], [0.514, 5.316, 4.89], [6.302, 2.638, 5.375], [6.955, 7.928, 8.9]], "O": [[5.529, 1.92, 3.493], [5.465, 10.333, 1.461], [5.264, 9.781, 4.658], [2.227, 9.622, 4.506], [5.552, 3.557, 8.979], [9.941, 5.855, 3.155], [10.085, 2.134, 6.973], [4.452, 0.821, 9.349], [4.462, 2.519, 1.127], [7.883, 9.566, 10.138], [6.538, 6.38, 7.319], [3.571, 5.279, 0.571], [2.435, 10.472, 1.447], [7.103, 1.768, 0.072], [2.07, 1.123, 6.973], [2.164, 2.801, 2.029], [1.99, 4.323, 6.2], [1.779, 3.127, 9.49], [3.006, 1.483, 4.067], [9.102, 6.146, 5.927], [7.96, 0.075, 2.505], [8.892, 3.944, 9.783], [3.345, 5.94, 8.274], [6.868, 4.889, 1.43], [7.695, 7.952, 1.952], [10.761, 5.133, 8.225], [9.983, 1.42, 10.821], [4.011, 4.27, 3.512], [0.577, 4.411, 0.742], [5.239, 1.118, 6.4], [0.885, 8.201, 8.357], [0.138, 3.284, 4.566], [8.075, 1.485, 5.172], [1.435, 7.226, 1.005], [10.642, 9.257, 0.184], [6.012, 6.63, 10.196], [8.067, 9.848, 6.153], [0.79, 7.16, 5.819], [4.683, 7.413, 2.41], [7.589, 4.259, 4.394], [9.729, 6.472, 0.68], [5.408, 4.422, 5.997], [0.125, 0.702, 2.5], [1.651, 10.754, 9.654], [3.048, 9.522, 7.291], [7.772, 3.989, 6.881], [9.91, 10.514, 8.081], [7.648, 1.181, 7.833], [10.399, 10.839, 5.323], [1.635, 5.696, 3.11], [9.965, 8.648, 3.429], [8.953, 7.334, 8.695], [6.841, 6.84, 4.6], [5.732, 9.223, 7.989], [3.738, 6.866, 5.349], [3.539, 8.438, 10.266], [9.289, 3.066, 2.452]], "W": [[0.402, 5.935, 1.647], [7.405, 5.544, 5.934], [9.099, 0.454, 6.511], [3.859, 2.61, 2.857]], "Zn": [[3.472, 5.889, 2.363], [0.638, 8.662, 4.604], [1.577, 8.713, 10.203], [4.148, 9.766, 8.927], [8.432, 7.521, 3.762], [0.351, 2.636, 2.659], [10.722, 3.086, 10.219], [9.595, 10.596, 3.471], [10.439, 6.946, 7.402], [9.393, 3.674, 7.85], [1.059, 2.47, 6.116], [9.106, 2.928, 4.463], [6.153, 0.034, 3.323], [1.816, 4.641, 8.171], [0.676, 0.181, 0.534], [5.07, 7.838, 4.393], [8.327, 4.754, 2.573], [5.265, 0.988, 0.239], [6.308, 6.725, 1.296], [9.824, 8.943, 9.325], [2.76, 3.64, 0.237], [3.652, 4.964, 5.406], [5.743, 1.771, 8.207], [6.178, 10.106, 6.394], [5.096, 5.047, 7.894], [2.612, 1.436, 8.924], [1.796, 0.048, 3.181], [1.168, 10.27, 7.826], [8.521, 1.653, 1.484], [7.249, 9.643, 1.113], [9.502, 5.783, 9.722], [9.562, 8.357, 1.417], [4.028, 6.537, 10.077]]}}, "structure_relaxed_by_dft": {"cubic_cell_side_angstrom": 10.789, "positions_angstrom": {"In": [[2.588, 7.447, 7.0], [8.384, 0.665, 9.494], [6.711, 3.907, 10.511], [3.751, 8.996, 1.468], [3.465, 0.008, 5.642], [0.478, 5.303, 4.88], [6.297, 2.621, 5.384], [6.927, 7.835, 8.839]], "O": [[5.547, 1.921, 3.486], [5.435, 10.247, 1.459], [5.262, 9.758, 4.642], [2.29, 9.547, 4.367], [5.461, 3.497, 8.958], [10.033, 5.8, 3.117], [9.977, 2.007, 7.009], [4.399, 0.741, 9.284], [4.511, 2.518, 1.099], [7.797, 9.512, 10.04], [6.612, 6.201, 7.387], [3.613, 5.227, 0.566], [2.479, 10.528, 1.384], [7.04, 1.75, 10.776], [2.027, 1.075, 6.904], [2.2, 2.807, 2.001], [1.95, 4.296, 6.168], [1.778, 3.048, 9.423], [3.013, 1.499, 4.057], [9.114, 5.989, 5.93], [7.933, 0.133, 2.443], [8.76, 3.911, 9.741], [3.338, 5.873, 8.267], [6.834, 4.902, 1.474], [7.601, 8.015, 2.171], [10.69, 5.026, 8.223], [9.901, 1.413, 10.679], [4.057, 4.256, 3.499], [0.651, 4.425, 0.654], [5.172, 1.13, 6.362], [0.903, 8.078, 8.392], [0.088, 3.253, 4.559], [8.077, 1.461, 5.094], [1.519, 7.289, 1.081], [10.523, 9.21, 0.316], [6.03, 6.6, 10.219], [8.078, 9.679, 5.733], [0.769, 7.145, 5.823], [4.645, 7.401, 2.446], [7.515, 4.309, 4.302], [9.726, 6.455, 0.724], [5.378, 4.411, 5.943], [0.158, 0.795, 2.444], [1.535, 10.657, 9.578], [2.998, 9.446, 7.22], [7.699, 3.821, 6.747], [9.785, 10.271, 7.923], [7.512, 0.907, 7.661], [10.455, 0.007, 5.26], [1.69, 5.606, 3.103], [9.886, 8.675, 3.518], [8.93, 7.279, 8.695], [6.769, 6.918, 4.747], [5.687, 9.042, 7.83], [3.666, 6.819, 5.357], [3.54, 8.401, 10.226], [9.255, 3.136, 2.344]], "W": [[0.503, 5.919, 1.638], [7.38, 5.506, 5.851], [9.101, 0.412, 6.394], [3.891, 2.602, 2.828]], "Zn": [[3.518, 5.837, 2.358], [0.663, 8.658, 4.614], [1.552, 8.662, 10.217], [4.152, 9.644, 8.832], [8.057, 8.289, 4.169], [0.38, 2.726, 2.611], [10.649, 3.101, 10.132], [9.593, 10.622, 3.371], [10.373, 6.874, 7.404], [9.277, 3.66, 7.787], [1.061, 2.426, 6.032], [9.002, 2.946, 4.31], [6.137, 0.043, 3.282], [1.817, 4.57, 8.145], [0.641, 0.202, 0.529], [4.948, 7.84, 4.425], [8.37, 4.908, 2.527], [5.212, 0.932, 0.228], [6.3, 6.755, 1.389], [9.762, 8.872, 9.397], [2.782, 3.605, 0.185], [3.614, 4.915, 5.369], [5.66, 1.743, 8.168], [6.253, 10.114, 6.382], [5.069, 4.977, 7.834], [2.565, 1.354, 8.857], [1.813, 0.12, 3.13], [1.123, 10.142, 7.754], [8.461, 1.715, 1.397], [7.235, 9.595, 1.081], [9.425, 5.721, 9.728], [9.492, 8.25, 1.608], [4.04, 6.513, 10.046]]}}, "run_times": ["r²SCAN response to a field in our DFT code, 4 runs (99 to 102 atoms): 29 to 44 s each on one H100."]}